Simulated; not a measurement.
{"formula": "ZnO", "space_group": "Pnma", "property": "spin–orbit splittings at the band edges", "method": {"name": "r²SCAN with spin–orbit coupling", "program": "dft", "known_error": "In our tests on 11 semiconductors with no atom heavier than tellurium, r²SCAN's split-off energies were typically 5% under the measured ones (in Carrier and Wei, arXiv:cond-mat/0403409), while its gaps are usually too narrow, and its spin splittings have had only one test against measurement (Sakano et al., arXiv:1205.3005)."}, "notes": ["The bands, and so the gap, were made self-consistent with spin–orbit coupling, with no atom moved.", "The crystal has an inversion, which with time reversal keeps every level twofold, so no band's spins are split.", "The remaining notes are on the crystal's structure and ground state.", "The gap of an oxide of Zn, Cd, In or tetravalent Sn in r²SCAN is often half the real one."], "caution": "The crystal's structure or ground state is in some doubt; see the notes after the results.", "values": {"r²SCAN_gap_without_the_coupling_eV": 1.28, "r²SCAN_gap_with_the_coupling_eV": 1.26, "valence_top_at": "Γ", "conduction_bottom_at": "Γ", "valence_spin_splitting_meV": 0, "valence_spin_splitting_coefficient_α_eV_Å": 0, "conduction_spin_splitting_meV": 0, "conduction_spin_splitting_coefficient_α_eV_Å": 0}, "measured": ["Measured on ZnO (hexagonal, P63mc): band gap 3.35 eV.", "Measured on ZnO (adamantine, P63mc): band gap 3.3 eV (300 K).", "Measured on ZnO (wurtzite, P63mc): band gap 3.37 eV (bulk)."], "structure": {"cell": {"a": 11.366, "b": 3.294, "c": 5.156}, "sites": [["Zn", "4c", 0.0451, 0.25, 0.206], ["Zn", "4c", 0.2088, 0.25, 0.6845], ["O", "4c", 0.0443, 0.25, 0.7865], ["O", "4c", 0.2103, 0.25, 0.299]], "relaxed_in": "r²SCAN", "starting_structure": "a calculated one from the Alexandria database"}, "ground_state": {"method": "r²SCAN", "program": "dft", "energy_above_hull_meV_per_atom": 48, "magnetic_order": "none"}, "notes_on_the_results": {"notes": ["Without the coupling, neither edge is a threefold level that lies clear of the other bands, so no split-off energy is given.", "The remaining notes are on the crystal's structure and ground state.", "The crystal lies 48 meV per atom above another structure of this formula, a measured one (COD 2300450) in space group P6_3mc."]}, "run_times": {"this_property": ["r²SCAN+SOC single point with band energies (16 atoms, 48 k-points, with a search for the band edges over many further k-points): 12 s on 16 vCPUs (AMD EPYC)."]}}